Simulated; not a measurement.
{"formula": "C11H14BCoF4", "space_group": "Cc", "property": "Bader charges", "method": {"name": "r²SCAN+rVV10, with Bader's analysis of the density", "program": "our DFT code", "known_error": "In our tests on over 100 crystals, our DFT code's and VASP's mean charges of an element differed by 0.01 e in the median, and by about 0.3 e at most, in perchlorates, where our DFT code's match a calculation with all the electrons."}, "notes": ["Sites are numbered by element in the order of the structure's list, and are given only where an element's atoms differ by 0.05 e or more.", "A Bader charge is not an oxidation state: in a salt it's usually smaller, and in an alloy it also counts how the atoms share the space.", "Our own script averages the atoms' charges, and gives any maximum of the density on a bond between two like atoms of a non-metal or metalloid to those atoms.", "The remaining notes are on the crystal's structure and ground state.", "In a crystal of molecules, the gap in r²SCAN+rVV10 was typically 35 to 45% narrower than by G₀W₀ in our tests."], "values": {"mean_charges_e": {"Co": 0.8, "B": 2.52, "C": -0.12, "H": 0.1, "F": -0.87}, "charges_of_unlike_sites_e": {"C1": -0.13, "C2": -0.13, "C3": -0.14, "C4": -0.03, "C5": -0.08, "C6": -0.13, "C7": -0.15, "C8": -0.15, "C9": -0.11, "C10": -0.13, "C11": -0.1, "H1": 0.13, "H2": 0.09, "H3": 0.06, "H4": 0.06, "H5": 0.16, "H6": 0.15, "H7": 0.09, "H8": 0.06, "H9": 0.08, "H10": 0.09, "H11": 0.13, "H12": 0.13, "H13": 0.11, "H14": 0.12}, "mean_basin_volumes_Å3": {"Co": 9.4, "B": 1.0, "C": 10.7, "H": 6.0, "F": 15.8}}, "structure": {"cell": {"a": 7.644, "b": 11.263, "c": 13.224, "beta": 99.22}, "sites": [["Co", "4a", 0.0023, 0.2159, 0.0038], ["B", "4a", 0.168, 0.4796, 0.7372], ["C", "4a", 0.036, 0.0552, 0.071], ["C", "4a", 0.0712, 0.0469, 0.969], ["C", "4a", 0.111, 0.1415, 0.1423], ["C", "4a", 0.1541, 0.1282, 0.8072], ["C", "4a", 0.171, 0.1315, 0.9217], ["C", "4a", 0.2528, 0.2497, 0.4218], ["C", "4a", 0.252, 0.243, 0.529], ["C", "4a", 0.261, 0.2256, 0.9792], ["C", "4a", 0.3771, 0.154, 0.5708], ["C", "4a", 0.3804, 0.1674, 0.3974], ["C", "4a", 0.4563, 0.1071, 0.4895], ["H", "4a", 0.0588, 0.4595, 0.9963], ["H", "4a", 0.0413, 0.1555, 0.2066], ["H", "4a", 0.0254, 0.0951, 0.7706], ["H", "4a", 0.1789, 0.2155, 0.7769], ["H", "4a", 0.178, 0.3119, 0.3696], ["H", "4a", 0.1761, 0.2984, 0.5728], ["H", "4a", 0.2504, 0.1615, 0.1569], ["H", "4a", 0.2565, 0.068, 0.7881], ["H", "4a", 0.2968, 0.2997, 0.9343], ["H", "4a", 0.3468, 0.2117, 0.0512], ["H", "4a", 0.4102, 0.1298, 0.6504], ["H", "4a", 0.4189, 0.1542, 0.3231], ["H", "4a", 0.422, 0.4948, 0.5871], ["H", "4a", 0.4905, 0.5145, 0.4181], ["F", "4a", 0.0499, 0.4092, 0.6697], ["F", "4a", 0.0754, 0.4709, 0.3103], ["F", "4a", 0.2365, 0.4296, 0.1831], ["F", "4a", 0.3067, 0.408, 0.7858]], "relaxed_in": "r²SCAN+rVV10", "starting_structure": "a measured one from the Crystallography Open Database"}, "ground_state": {"method": "r²SCAN+rVV10", "program": "our DFT code", "energy_above_hull_meV_per_atom": 113, "magnetic_order": "none"}, "notes_on_the_results": {"notes": ["The basins leave out 2% of the cell, where the density is under 0.001 electrons per bohr³.", "The remaining notes are on the crystal's structure and ground state.", "Its volume ends 8% smaller than in the measured structure from which it began. The calculation leaves out thermal and zero-point expansion."]}, "run_times": {"this_property": ["Our DFT code, r²SCAN+rVV10 single point with Bader charges (62 atoms, 75 k-points): 78 s on 16 vCPUs (Intel Xeon)."]}}